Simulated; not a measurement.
{"material": "amorphous As₂₇S₇₃", "nominal_atomic_percent": {"As": 27.0, "S": 73.0}, "how_its_cells_were_made": "A learned potential (a NEP) cooled 6 melts of about 100 atoms (starting temperature 1200 K) at 0.7 K/ps, under 0.3 GPa, and another, PET-MAD, annealed them. VASP, in r²SCAN+rVV10 without spin, then relaxed each glass's atoms and volume at 0 K. The melts were cooled under a load, which was chosen to bring six trial glasses near their measured densities. So fast a quench leaves more disorder than a real glass has, and the composition may really crystallise or unmix.", "cell": "Number 4 of 6. One cell's values scatter about the glass's.", "atoms_in_the_cell": {"As": 28, "S": 75}, "structure": {"method": "A learned potential's quench, last relaxed in r²SCAN+rVV10 by our DFT code.", "cubic_cell_side_angstrom": 13.894, "positions_angstrom": {"As": [[9.05, 3.09, 7.78], [8.24, 7.38, 0.33], [3.38, 7.3, 5.99], [4.1, 0.58, 0.36], [1.23, 0.65, 5.19], [0.62, 10.56, 9.4], [4.36, 11.75, 1.79], [12.05, 0.99, 5.65], [6.62, 10.39, 10.53], [13.09, 5.6, 1.36], [7.19, 4.53, 0.77], [13.22, 6.09, 7.74], [1.18, 9.18, 12.51], [3.21, 8.16, 0.88], [3.94, 2.77, 5.64], [5.26, 5.53, 8.61], [2.29, 11.02, 4.18], [12.84, 13.53, 10.19], [11.13, 11.36, 11.77], [1.91, 3.78, 13.5], [6.09, 6.56, 4.51], [10.75, 3.86, 10.3], [8.96, 7.76, 10.32], [11.47, 13.57, 0.44], [4.63, 13.12, 5.86], [7.04, 3.47, 3.99], [10.38, 11.68, 2.74], [12.54, 7.41, 11.25]], "S": [[5.56, 11.53, 12.16], [0.48, 7.07, 2.52], [8.7, 13.72, 6.89], [4.02, 9.49, 8.93], [6.34, 7.9, 1.53], [10.48, 9.0, 9.15], [10.27, 2.88, 13.75], [3.9, 6.0, 4.18], [8.94, 9.95, 8.06], [7.43, 5.81, 12.77], [12.94, 8.56, 13.14], [2.78, 12.91, 3.03], [10.08, 13.87, 2.22], [8.66, 10.68, 1.56], [8.23, 9.4, 11.81], [2.44, 13.49, 13.1], [6.27, 12.65, 2.75], [10.29, 4.49, 6.38], [8.77, 5.74, 1.86], [13.27, 0.74, 3.79], [0.45, 2.14, 12.83], [5.56, 7.99, 6.19], [7.0, 0.11, 8.02], [9.86, 12.91, 12.87], [0.9, 4.13, 1.62], [8.32, 2.59, 0.47], [9.43, 10.14, 6.11], [10.57, 7.4, 4.54], [3.49, 2.66, 0.9], [8.36, 0.31, 4.92], [11.92, 4.76, 3.19], [13.37, 5.36, 11.87], [13.38, 4.25, 4.53], [5.29, 13.39, 11.21], [6.8, 4.79, 5.8], [10.81, 2.09, 8.84], [5.82, 12.37, 7.68], [2.17, 2.48, 4.28], [0.86, 9.53, 7.34], [4.95, 3.6, 11.41], [4.3, 2.47, 9.82], [1.88, 9.99, 0.63], [13.86, 1.53, 6.89], [2.88, 11.03, 9.68], [11.07, 12.22, 9.65], [13.89, 4.17, 8.79], [0.47, 12.7, 8.72], [8.89, 8.45, 4.99], [5.12, 8.65, 10.45], [2.39, 7.29, 12.8], [0.88, 5.12, 10.38], [7.36, 10.95, 3.12], [0.07, 5.93, 5.59], [4.05, 9.95, 3.18], [12.9, 9.74, 6.5], [10.31, 2.19, 11.81], [13.16, 8.77, 2.79], [11.55, 12.69, 6.2], [8.94, 2.23, 4.55], [3.18, 5.87, 7.75], [5.25, 9.06, 0.21], [5.82, 0.79, 12.66], [4.35, 5.45, 10.73], [5.56, 3.28, 8.4], [10.95, 5.99, 7.6], [8.64, 4.39, 9.56], [11.24, 8.2, 2.68], [12.06, 11.49, 1.22], [1.74, 0.97, 11.74], [12.84, 11.38, 5.25], [3.1, 11.52, 6.25], [13.25, 12.24, 12.05], [10.41, 6.79, 11.79], [3.55, 0.92, 6.97], [5.49, 1.87, 4.21]]}}, "density": {"method": "The volume that VASP's r²SCAN+rVV10 gave after the learned potential's quench.", "known_error": "It was about 4% under the measured density in 32 chalcogenide glasses and films.", "g_per_cm3": 2.79}, "thermal_conductivity": {"method": "Calculated by the harmonic theory of Allen and Feldman, in r²SCAN+rVV10 without spin, by our plane-wave PAW DFT code. That relaxed the cell's atoms again at its volume, to 0.003 eV/Å, and found its force constants by perturbation theory, at 300 eV and Γ. They were interpolated to 4×4×4 wavevectors, with the long-ranged forces of the Born charges. A mode's diffusivity sums its couplings to the others by the heat flux, and we gave that sum's delta function a Gaussian's standard deviation of 0.57 meV, which is four spacings of the lower half of the modes. The modes have Bose–Einstein statistics, and the structure is frozen at every temperature. Anharmonicity, the long free paths of sound waves, any electrons' heat and a film's interfaces are left out.", "known_error": "It usually reads low, and it failed its check on changes. For about 35 chalcogenide glasses and films at room temperature, it gave a median of about 0.75 of the measured value, and 0.6 to 1.15 for eight in ten. Most bulk selenides read about 0.7, as did Ge₂Sb₂Te₅, the best-measured film, while one laboratory's films and two Te-rich glasses mostly read high. It followed the changes among bulk Ge–Ga–Se glasses, but among like tellurides it did worse than assuming none. Other temperatures are unchecked, and many such glasses soften or crystallise below 600 K.", "at_300_k_w_per_m_k": 0.168, "along_x_y_and_z_at_300_k_w_per_m_k": [0.182, 0.153, 0.168], "by_temperature_w_per_m_k": {"100 K": 0.143, "150 K": 0.156, "200 K": 0.162, "250 K": 0.166, "300 K": 0.168, "400 K": 0.17, "500 K": 0.171, "600 K": 0.172}}, "dielectric_response": {"method": "Perturbation theory in r²SCAN+rVV10 by our DFT code, on one shifted k-point, with the ions' part from the harmonic modes at Γ. One soft mode can dominate that part in a cell.", "known_error": "These weren't checked against measurements, and defect levels in a quenched cell's gap can inflate them. In 99 chalcogenide cells the electronic constant was a median 6% above that of a method in VASP, and the static one 9%.", "electronic_dielectric_constant": 5.85, "static_dielectric_constant": 7.49, "mean_born_charges_e": {"As": 1.84, "S": -0.69}}, "run_times": ["r²SCAN+rVV10 relaxation, perturbation theory with a field and Allen–Feldman sums in our DFT code (103 atoms): 493 s on 16 vCPUs (AMD EPYC)."]}